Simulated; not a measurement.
{"formula": "Li2CdCrCl6", "space_group": "P1", "property": "effective masses", "method": {"name": "r²SCAN+U without spin–orbit coupling or phonons, as the bare bands' conductivity masses, averaged over each edge's carriers at 300 K", "program": "The DFT code and BoltzTraP2 26.3.1"}, "notes": ["A carrier's mass is the harmonic mean over directions.", "The distance to the next band is the least at one k-point, among the states within 0.1 eV of the edge.", "The moments are held in their order, which a real crystal may have lost at 300 K. Another order, even of nearly the same energy, can halve or double a heavy mass.", "Values are capped at 50 mₑ. A heavier mass is only rough, and the interpolation's noise can make it far too light.", "These masses can depend strongly on the U, and with the same U two codes differed by a quarter in one of our tests. Real carriers in such a crystal may hop as small polarons, which are left out.", "The remaining notes are on the crystal's structure and ground state.", "In our tests on five chlorides and bromides, the gap in r²SCAN with a U was up to 1.5 eV too narrow.", "r²SCAN+U can choose the wrong magnetic order, or give one to a crystal that really has none.", "With a U, an order of the d orbitals can distort a crystal far more than it really does."], "caution": "Some of these results are doubtful; see the notes after them.", "values": {"electron_mass_mₑ": 6.5, "electron_masses_by_direction_mₑ": {"along c": 2.2, "at 26° from b": "over 50", "normal to the bc plane": "over 50"}, "electron_density_of_states_mass_mₑ": 9.9, "effective_density_of_conduction_states_at_300_K_per_cm3": 7.8e+20, "distance_to_the_next_conduction_band_of_its_spin_eV": 1.2, "hole_mass_mₑ": 16, "hole_masses_by_direction_mₑ": {"at 8° from [01−1]": 6.8, "at 11° from [1−10]": 49, "at 6° from [101]": "over 50"}, "hole_density_of_states_mass_mₑ": 12, "effective_density_of_valence_states_at_300_K_per_cm3": 1e+21, "distance_to_the_next_valence_band_of_its_spin_eV": 0.91}, "structure": {"cell": {"a": 6.332, "b": 6.371, "c": 6.854, "alpha": 62.9, "beta": 89.55, "gamma": 62.62}, "sites": [["Li", "1a", 0, 0, 0], ["Li", "1a", 0.4979, 0.9908, 0.4883], ["Cd", "1a", 0.2971, 0.4014, 0.9043], ["Cr", "1a", 0.7978, 0.3943, 0.417], ["Cl", "1a", 0.0554, 0.535, 0.1984], ["Cl", "1a", 0.2188, 0.8849, 0.7075], ["Cl", "1a", 0.3799, 0.9139, 0.1887], ["Cl", "1a", 0.5892, 0.2025, 0.6806], ["Cl", "1a", 0.7145, 0.2185, 0.1992], ["Cl", "1a", 0.8805, 0.5263, 0.6764]], "relaxed_in": "r²SCAN+U (U = 1 eV on Cr)", "starting_structure": "a calculated one from the Alexandria database"}, "ground_state": {"method": "r²SCAN+U", "program": "dft", "energy_above_hull_meV_per_atom": 29, "magnetic_order": "antiferromagnetic"}, "notes_on_the_results": {"notes": ["Electrons: 2.24 mₑ along c, 56 at 26° from b and 990 normal to the bc plane, with a harmonic mean of 6.46. Their density-of-states mass, with all bands and valleys, is 9.91 mₑ. At the edge's own wavevector, the next band of its spin lies 1.48 eV higher. Among the states within 0.1 eV of the edge, that vertical distance falls to about 1.20 eV.", "Holes: 6.80 mₑ at 8° from [01−1], 48.7 at 11° from [1−10] and 67 at 6° from [101], with a harmonic mean of 16.4. Their density-of-states mass, with all bands and valleys, is 11.7 mₑ. At the edge's own wavevector, the next band of its spin lies 1.05 eV lower. Among the states within 0.1 eV of the edge, that vertical distance falls to about 0.91 eV.", "The gap of these bands, 1.58 eV, is well under HSE06's, 3.20, but HSE06 can overstate the gaps of such compounds, so either may be the nearer.", "The magnetic cell is twice as large as the crystal's primitive cell. That folds the bands, so the next band can be the same one, brought from another wavevector.", "The remaining notes are on the crystal's structure and ground state.", "The crystal's relaxation began in space group R3 with 10 atoms in the primitive cell, and didn't keep that symmetry."], "on_the_method": {"known_error": "We have no test on magnets or on bands as narrow as its electrons' and holes', whose masses depend strongly on the functional and the U, and whose real carriers often hop as small polarons."}}, "run_times": {"this_property": ["r²SCAN+U single point with band energies, 5 runs (20 atoms, 108 k-points, spin-polarised): from 45 s (bands at 1 k-point) to 4.0 min (bands at 320 k-points) on 16 vCPUs (Intel Xeon), summing to 11 min.", "BoltzTraP2, band interpolation and Boltzmann transport (20 atoms, 4 bands, 333 irreducible k-points): 2 s on 4 vCPUs (Intel Xeon).", "Together these used 3.0 vCPU-hours."]}}